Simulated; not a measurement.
{"series": "The (10-15)[1-210] symmetric tilt boundary in hcp crystals", "what_changes": "the crystal", "about": "These values are gathered from the members' own records, and the series may have further members that aren't given here. A pair of members is compared in the methods that have both. The methods disagree on it if two put it in opposite orders, each by more than any stated margin, and it's otherwise too close to tell if one is within that margin. Signs are counted likewise. A percentage is null where the mean size is within the margin. Agreement between methods doesn't show that they're right.", "quantities": [{"quantity": "the boundary's energy, in J/m²", "methods_and_checks": [{"for": ["Co"], "about": "DFT at 0 K in the DFT code, on the lowest form that a search with potentials found, but for any that was set aside. The parted faces keep the boundary's repeat, with no larger reconstruction, and may keep part of the boundary. This sort missed its lab check, of clean boundaries in metals. The median of three of our higher-energy boundaries stood for a polycrystal. The energies were measured hot, and ours are at 0 K. Works of separation are unchecked."}, {"for": ["Hf", "Os", "Re", "Ru", "Ti", "Zr"], "about": "DFT at 0 K in the DFT code, on the lowest form that a search with potentials found, but for any that was set aside. r²SCAN relaxed it, and PBEsol and RPBE are single points, scaled to their own bulk volumes. The parted faces keep the boundary's repeat, with no larger reconstruction, and may keep part of the boundary. This sort missed its lab check, of clean boundaries in metals. The median of three of our higher-energy boundaries stood for a polycrystal. The energies were measured hot, and ours are at 0 K. Works of separation are unchecked."}], "members": [{"member": "Co"}, {"member": "Hf", "note": "The grains are distorted even in their middles (an atom's neighbours lie up to 0.14 Å from their places), so the two boundaries interact. ", "r²SCAN": 1.031, "PBEsol": 0.943, "RPBE": 0.917}, {"member": "Os", "r²SCAN": 2.269, "PBEsol": 2.365, "RPBE": 2.086}, {"member": "Re", "note": "The grains are distorted even in their middles (an atom's neighbours lie up to 0.18 Å from their places), so the two boundaries interact. ", "r²SCAN": 1.62, "PBEsol": 1.764, "RPBE": 1.566}, {"member": "Ru", "r²SCAN": 1.834, "PBEsol": 1.95, "RPBE": 1.671}, {"member": "Ti", "note": "In our r²SCAN single points the ω phase lies about 15 meV an atom below hcp, so an ω-like core would be favoured. With all its atoms free, the cleaved cell's thin grains or its second boundary changed, and r²SCAN's work of separation was 3.31 J/m². So the half of it around that boundary was held, which can leave the work a few per cent high.", "r²SCAN": 0.903, "PBEsol": 0.823, "RPBE": 0.833}, {"member": "Zr", "note": "In our r²SCAN single points the ω phase lies about 15 meV an atom below hcp, so an ω-like core would be favoured. With all its atoms free, the cleaved cell's thin grains or its second boundary changed, and r²SCAN's work of separation was 2.61 J/m². So the half of it around that boundary was held, which can leave the work a few per cent high. The grains are distorted even in their middles (an atom's neighbours lie up to 0.15 Å from their places), so the two boundaries interact. ", "r²SCAN": 0.721, "PBEsol": 0.654, "RPBE": 0.677}]}, {"quantity": "the work of separation, in J/m²", "methods_and_checks": [{"for": ["Co"], "about": "DFT at 0 K in the DFT code, on the lowest form that a search with potentials found, but for any that was set aside. The parted faces keep the boundary's repeat, with no larger reconstruction, and may keep part of the boundary. This sort missed its lab check, of clean boundaries in metals. The median of three of our higher-energy boundaries stood for a polycrystal. The energies were measured hot, and ours are at 0 K. Works of separation are unchecked."}, {"for": ["Hf", "Os", "Re", "Ru", "Ti", "Zr"], "about": "DFT at 0 K in the DFT code, on the lowest form that a search with potentials found, but for any that was set aside. r²SCAN relaxed it, and PBEsol and RPBE are single points, scaled to their own bulk volumes. The parted faces keep the boundary's repeat, with no larger reconstruction, and may keep part of the boundary. This sort missed its lab check, of clean boundaries in metals. The median of three of our higher-energy boundaries stood for a polycrystal. The energies were measured hot, and ours are at 0 K. Works of separation are unchecked."}], "members": [{"member": "Co"}, {"member": "Hf", "note": "The grains are distorted even in their middles (an atom's neighbours lie up to 0.14 Å from their places), so the two boundaries interact. ", "r²SCAN": 3.12, "PBEsol": 3.2, "RPBE": 2.61}, {"member": "Os", "r²SCAN": 5.18, "PBEsol": 5.5, "RPBE": 4.4}, {"member": "Re", "note": "The grains are distorted even in their middles (an atom's neighbours lie up to 0.18 Å from their places), so the two boundaries interact. ", "r²SCAN": 5.2, "PBEsol": 5.49, "RPBE": 4.47}, {"member": "Ru", "r²SCAN": 4.6, "PBEsol": 4.94, "RPBE": 3.8}, {"member": "Ti", "note": "In our r²SCAN single points the ω phase lies about 15 meV an atom below hcp, so an ω-like core would be favoured. With all its atoms free, the cleaved cell's thin grains or its second boundary changed, and r²SCAN's work of separation was 3.31 J/m². So the half of it around that boundary was held, which can leave the work a few per cent high.", "r²SCAN": 3.39, "PBEsol": 3.7, "RPBE": 2.97}, {"member": "Zr", "note": "In our r²SCAN single points the ω phase lies about 15 meV an atom below hcp, so an ω-like core would be favoured. With all its atoms free, the cleaved cell's thin grains or its second boundary changed, and r²SCAN's work of separation was 2.61 J/m². So the half of it around that boundary was held, which can leave the work a few per cent high. The grains are distorted even in their middles (an atom's neighbours lie up to 0.15 Å from their places), so the two boundaries interact. ", "r²SCAN": 2.98, "PBEsol": 3.12, "RPBE": 2.53}]}, {"quantity": "the excess volume, in Å³/Å²", "methods_and_checks": [{"for": ["Co"], "about": "DFT at 0 K in the DFT code, on the lowest form that a search with potentials found, but for any that was set aside. The parted faces keep the boundary's repeat, with no larger reconstruction, and may keep part of the boundary. This sort missed its lab check, of clean boundaries in metals. The median of three of our higher-energy boundaries stood for a polycrystal. The energies were measured hot, and ours are at 0 K. Works of separation are unchecked."}, {"for": ["Hf", "Os", "Re", "Ru", "Ti", "Zr"], "about": "DFT at 0 K in the DFT code, on the lowest form that a search with potentials found, but for any that was set aside. r²SCAN relaxed it, and PBEsol and RPBE are single points, scaled to their own bulk volumes. The parted faces keep the boundary's repeat, with no larger reconstruction, and may keep part of the boundary. This sort missed its lab check, of clean boundaries in metals. The median of three of our higher-energy boundaries stood for a polycrystal. The energies were measured hot, and ours are at 0 K. Works of separation are unchecked."}], "members": [{"member": "Co"}, {"member": "Hf", "note": "The grains are distorted even in their middles (an atom's neighbours lie up to 0.14 Å from their places), so the two boundaries interact. ", "r²SCAN": 0.12}, {"member": "Os", "r²SCAN": 0.29}, {"member": "Re", "note": "The grains are distorted even in their middles (an atom's neighbours lie up to 0.18 Å from their places), so the two boundaries interact. ", "r²SCAN": 0.08}, {"member": "Ru", "r²SCAN": 0.25}, {"member": "Ti", "note": "In our r²SCAN single points the ω phase lies about 15 meV an atom below hcp, so an ω-like core would be favoured. With all its atoms free, the cleaved cell's thin grains or its second boundary changed, and r²SCAN's work of separation was 3.31 J/m². So the half of it around that boundary was held, which can leave the work a few per cent high.", "r²SCAN": 0.0}, {"member": "Zr", "note": "In our r²SCAN single points the ω phase lies about 15 meV an atom below hcp, so an ω-like core would be favoured. With all its atoms free, the cleaved cell's thin grains or its second boundary changed, and r²SCAN's work of separation was 2.61 J/m². So the half of it around that boundary was held, which can leave the work a few per cent high. The grains are distorted even in their middles (an atom's neighbours lie up to 0.15 Å from their places), so the two boundaries interact. ", "r²SCAN": 0.01}]}]}